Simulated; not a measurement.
{"formula": "CsBaNbSe4", "space_group": "P2_1/m", "property": "band gap", "method": {"name": "HSE06, without phonons or spin–orbit coupling, but for the values that name the coupling", "program": "dft", "known_error": "In our tests on 150 semiconductors to which it gave 1 to 4 eV, HSE06 missed the measured gap by 0.3 eV on average, and was up to about 1 eV too narrow in ionic ones."}, "notes": ["HSE06's band edges were sought on its k-mesh, at points where the ground state's bands lie at or near their edges, and where its own levels pointed to a narrower gap. So a place that symmetry doesn't fix is usually taken from those bands, and is only rough.", "Coordinates of k are in the reciprocal axes of the conventional cell."], "values": {"band_gap_eV": 2.53, "gap_type": "indirect", "valence_top_at": "zone-boundary point k = (0.5, 0, −0.5)", "conduction_bottom_at": "Γ", "least_direct_gap_eV": 2.65, "least_direct_gap_at": "near k = (0.27, 0, −0.19)", "band_gap_with_spin_orbit_eV": 2.52}, "structure": {"cell": {"a": 7.038, "b": 7.274, "c": 10.139, "beta": 110.01}, "sites": [["Cs", "2e", 0.179, 0.25, 0.4148], ["Ba", "2e", 0.2822, 0.25, 0.968], ["Nb", "2e", 0.6794, 0.25, 0.7971], ["Se", "2e", 0.8618, 0.25, 0.0463], ["Se", "2e", 0.9034, 0.25, 0.6657], ["Se", "4f", 0.4596, 0.5109, 0.7454]], "relaxed_in": "r²SCAN+rVV10", "starting_structure": "a calculated one from the Alexandria database"}, "ground_state": {"method": "r²SCAN+rVV10", "program": "dft", "energy_above_hull_meV_per_atom": 0, "band_gap_eV": 2.02, "magnetic_order": "none"}, "notes_on_the_results": {"notes": ["The gap with spin–orbit coupling is HSE06's, less the 0.01 eV that the coupling takes from the gap in r²SCAN on this structure."]}, "run_times": {"this_property": ["HSE06 single point with band energies (14 atoms, 24 k-points, bands at 5 k-points): 28 s on 32 vCPUs (AMD EPYC).", "r²SCAN single point (14 atoms, 24 k-points): 22 s on 4 vCPUs (Intel Xeon).", "r²SCAN single point (14 atoms, 90 k-points): 9 s on 16 vCPUs (AMD EPYC).", "r²SCAN single point with band energies, 2 runs (14 atoms, 24 k-points): 14 s (bands at 31 k-points) and 23 s (bands at 76 k-points) on 16 vCPUs (Intel Xeon).", "r²SCAN single point with band energies, 2 runs (14 atoms, 24 k-points, bands at 20 k-points): 35 to 38 s each on 4 vCPUs (Intel Xeon).", "r²SCAN+SOC single point with band energies (14 atoms, 24 k-points, with a search for the band edges over many further k-points): 45 s on 16 vCPUs (Intel Xeon).", "Together these used 46 vCPU-minutes.", "Of these, the runs added for a study of the band edges with spin–orbit coupling (methods run: r²SCAN, r²SCAN+SOC) used 31 vCPU-minutes.", "A calculation may also rest on runs that weren't added for it."]}}